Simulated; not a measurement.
{"formula": "Mg2Co3Ge", "space_group": "P6_3/mmc", "property": "Bader charges", "method": {"name": "r²SCAN, with Bader's analysis of the density", "program": "our DFT code", "known_error": "In our tests on over 100 crystals, our DFT code's and VASP's mean charges of an element differed by 0.01 e in the median, and by about 0.3 e at most, in perchlorates, where our DFT code's match a calculation with all the electrons."}, "notes": ["A Bader charge is not an oxidation state: in a salt it's usually smaller, and in an alloy it also counts how the atoms share the space.", "Our own script averages the atoms' charges, and gives any maximum of the density on a bond between two like atoms of a non-metal or metalloid to those atoms.", "Electrons between the atoms, as in an electride, count as an atom's unless the density has a maximum there.", "The remaining notes are on the crystal's structure and ground state.", "r²SCAN puts the magnetic metals Cr, Fe and Co too low in energy beside many of their compounds, so one that has been made can seem unstable, most of all where that element is among its competing phases.", "r²SCAN can give a metal moments that are too large, or that the real one lacks, and can choose the wrong order."], "values": {"mean_charges_e": {"Mg": 1.59, "Co": -0.75, "Ge": -0.94}, "mean_basin_volumes_Å3": {"Mg": 5.6, "Co": 17.1, "Ge": 20.0}}, "structure": {"cell": {"a": 4.912, "c": 7.908}, "sites": [["Mg", "4f", "1/3", "2/3", 0.0659], ["Co", "6h", 0.8268, 0.6536, 0.25], ["Ge", "2a", 0, 0, 0]], "relaxed_in": "r²SCAN", "starting_structure": "a calculated one from the Alexandria database"}, "ground_state": {"method": "r²SCAN", "program": "our DFT code", "energy_above_hull_meV_per_atom": 40, "magnetic_order": "antiferromagnetic"}, "run_times": {"this_property": ["Our DFT code, r²SCAN single point with Bader charges (12 atoms, 700 k-points, spin-polarised): 48 s on 16 vCPUs (AMD EPYC)."]}}